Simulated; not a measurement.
{"material": "amorphous Al₆₁Si₁₆P₁₂B₁₁ oxide", "family": "silicate glasses and oxynitrides", "design": {"base": "Al", "second": "B", "second_percent": 11, "third": "Si", "third_percent": 16, "fourth": "P", "fourth_percent": 12, "nitrogen": 0}, "nominal_atomic_percent": {"Al": 22.59, "B": 4.07, "O": 62.96, "P": 4.44, "Si": 5.93}, "method": "One cell of this glass, which learned potentials quenched from the melt and DFT then relaxed. One cell's values scatter about the glass's. Springs kept the hot anions from pairing. So fast a quench leaves more disorder than a real glass has, and the composition may really crystallise or unmix. VASP then calculated the cells in r²SCAN+rVV10 at one k-point, without spin. A cell counts as relaxed if no force is over 0.15 eV/Å. A learned potential proposes how the ions follow a strain or a field, and directions in which it slides are pinned. That can leave one cell's modulus a fifth too high. The moduli are Voigt's averages, an upper bound. Neighbours are counted within 1.32 times the cation's usual distance to its three nearest anions, and their means are over the cations. The mean bond length averages each kind of bond's median. The formation energy is from the elements' crystals and molecules, whose runs had their own cutoff and k-meshes, with no correction. The electrons' responses are plain r²SCAN's. The spectrum is of independent electrons on a finer mesh, with the empty bands raised by HSE06's shift. Tauc's line is fitted where α is 30,000 to 200,000 per cm, and no gap is given where it ends well below the cells' lowest transitions. The index is at 633 nm, from ε∞ in a finite field, with that spectrum's dispersion.", "check_against_measurements": {"summary": "Against measurements on dense films and bulk glasses of oxides and oxynitrides, this method's mean error, and its root-mean-square error in a change, were: density 1% low and 5% (45 cases); Young's modulus 18% low and 21% (29 cases); index 1% high and 3% (34 cases); dielectric constant κ 3% low and 37% (76 cases); Tauc gap 13% low and 23% (31 cases, and 1 with no value). Over amorphous materials of all sorts, they were 1% high and 2% for 50 bond lengths, and 1% high and 13% for 53 coordination numbers. No formation energy or thermal conductivity was compared.", "properties": {"density": {"bar": "met", "least_change_taken_as_resolved": "12%"}, "Young's modulus": {"bar": "missed, with an error in a change of 21% (23% among films), against a bar of 11% and 64% for predicting no change", "least_change_taken_as_resolved": "26%"}, "refractive index": {"bar": "missed, with an error in a change of 4.1% among films, against a bar of 3.5% and 19% for predicting no change", "least_change_taken_as_resolved": "7%"}, "dielectric constant κ": {"bar": "missed, with an error in a change of 37% (45% among films), against a bar of 15% and 90% for predicting no change", "least_change_taken_as_resolved": "45%"}, "Tauc gap": {"bar": "missed, with an error in a change of 23%, against a bar of 9% and 39% for predicting no change", "least_change_taken_as_resolved": "26%"}, "mean bond length": {"bar": "missed, with an error in a change of 2.7% among films, against a bar of 2% and 22% for predicting no change", "least_change_taken_as_resolved": "4%"}, "mean coordination number": {"bar": "missed, with an error in a change of 13% (15% among films), against a bar of 10% and 69% for predicting no change", "least_change_taken_as_resolved": "17%"}}}, "atoms_in_the_cell": {"Al": 23, "B": 4, "O": 63, "P": 5, "Si": 5}, "density_g_per_cm3": 2.749, "youngs_modulus_gpa": 109.528, "mean_coordination": 4.243, "mean_bond_length_angstrom": 1.71, "formation_energy_ev_per_atom": -2.969, "bulk_modulus_gpa": 83.803, "shear_modulus_gpa": 42.712, "failures": [], "structure_from_the_learned_potential": {"cubic_cell_side_angstrom": 10.593, "positions_angstrom": {"Al": [[8.583, 2.644, 2.051], [1.132, 8.526, 4.004], [1.694, 1.489, 5.667], [7.592, 4.724, 3.651], [5.139, 5.83, 9.54], [4.693, 0.181, 4.959], [0.586, 7.017, 1.369], [1.882, 5.626, 8.423], [5.235, 10.206, 7.832], [9.981, 3.837, 9.891], [9.809, 5.43, 5.674], [1.12, 8.209, 7.34], [5.781, 7.048, 1.898], [4.273, 4.966, 3.292], [9.293, 1.17, 9.978], [9.019, 7.159, 2.912], [7.986, 5.721, 0.784], [2.916, 1.282, 1.548], [9.226, 6.491, 8.56], [7.053, 5.04, 6.927], [5.826, 6.896, 4.924], [9.011, 1.411, 4.568], [0.987, 9.897, 10.344]], "B": [[0.775, 0.808, 3.286], [3.922, 0.535, 9.991], [0.905, 0.429, 8.284], [4.183, 3.452, 1.053]], "O": [[0.519, 0.928, 9.505], [1.103, 9.602, 8.448], [4.73, 6.934, 6.312], [9.94, 10.36, 0.619], [0.963, 5.597, 5.386], [3.111, 0.626, 5.324], [8.865, 5.216, 9.759], [7.327, 6.566, 2.561], [2.695, 8.291, 3.208], [8.371, 2.985, 3.887], [1.06, 4.449, 9.636], [1.774, 3.17, 5.225], [3.986, 9.131, 7.214], [5.987, 10.372, 6.227], [2.707, 0.255, 0.029], [9.041, 5.746, 4.148], [9.62, 2.633, 0.535], [3.275, 4.98, 4.696], [0.479, 10.013, 3.02], [7.001, 8.138, 4.968], [9.147, 1.017, 2.663], [0.362, 6.734, 8.171], [3.276, 5.434, 9.712], [0.309, 1.194, 4.524], [4.957, 6.549, 3.407], [3.932, 4.774, 1.559], [6.038, 5.191, 8.265], [4.763, 7.435, 8.823], [2.611, 7.194, 7.636], [4.942, 0.808, 0.305], [4.168, 0.65, 8.687], [0.228, 7.387, 3.095], [8.915, 10.421, 8.842], [8.203, 9.088, 6.953], [1.115, 1.142, 7.221], [9.068, 1.548, 6.374], [9.44, 6.646, 1.195], [7.462, 1.563, 10.06], [8.672, 8.882, 2.557], [8.145, 10.503, 4.683], [8.637, 5.999, 6.975], [6.552, 9.566, 8.786], [2.871, 3.072, 0.451], [4.209, 2.459, 2.209], [6.663, 5.359, 5.23], [5.623, 1.445, 4.254], [1.175, 8.322, 0.411], [8.021, 4.306, 1.831], [4.804, 9.22, 4.104], [4.754, 8.47, 1.691], [0.894, 8.571, 5.697], [9.463, 2.684, 8.593], [6.743, 1.943, 1.866], [3.555, 10.528, 2.505], [7.586, 3.376, 7.055], [6.195, 6.229, 0.354], [1.443, 1.554, 2.427], [1.49, 5.528, 1.295], [9.982, 3.852, 6.471], [5.328, 3.328, 0.183], [5.801, 3.975, 3.346], [2.474, 4.635, 7.095], [8.458, 7.966, 9.127]], "P": [[8.023, 9.284, 8.477], [4.099, 7.648, 7.482], [3.932, 9.102, 2.837], [9.008, 2.855, 7.105], [2.105, 4.586, 5.607]], "Si": [[6.166, 1.909, 0.268], [7.35, 9.542, 5.615], [5.658, 2.392, 3.036], [2.315, 4.652, 0.263], [9.563, 10.106, 2.171]]}}, "structure_relaxed_by_dft": {"cubic_cell_side_angstrom": 10.592, "positions_angstrom": {"Al": [[8.589, 2.642, 2.048], [1.138, 8.531, 3.999], [1.682, 1.491, 5.665], [7.591, 4.731, 3.636], [5.138, 5.842, 9.541], [4.685, 0.194, 4.968], [0.588, 7.013, 1.363], [1.886, 5.629, 8.423], [5.232, 10.212, 7.831], [9.985, 3.829, 9.892], [9.805, 5.421, 5.671], [1.121, 8.205, 7.34], [5.789, 7.056, 1.9], [4.271, 4.977, 3.288], [9.307, 1.159, 9.988], [9.024, 7.151, 2.908], [7.985, 5.716, 0.781], [2.909, 1.297, 1.544], [9.223, 6.485, 8.56], [7.048, 5.03, 6.931], [5.823, 6.883, 4.938], [9.001, 1.413, 4.571], [1.001, 9.892, 10.345]], "B": [[0.765, 0.825, 3.285], [3.916, 0.53, 9.989], [0.903, 0.429, 8.279], [4.195, 3.448, 1.055]], "O": [[0.522, 0.926, 9.506], [1.107, 9.596, 8.448], [4.716, 6.937, 6.31], [9.948, 10.348, 0.621], [0.957, 5.584, 5.382], [3.091, 0.62, 5.306], [8.864, 5.208, 9.755], [7.332, 6.543, 2.556], [2.704, 8.308, 3.212], [8.361, 2.985, 3.887], [1.065, 4.451, 9.633], [1.784, 3.17, 5.237], [3.987, 9.132, 7.211], [5.981, 10.372, 6.226], [2.701, 0.249, 0.035], [9.045, 5.744, 4.142], [9.636, 2.626, 0.539], [3.267, 4.981, 4.684], [0.474, 10.017, 3.031], [6.991, 8.129, 4.984], [9.154, 1.018, 2.661], [0.361, 6.728, 8.17], [3.284, 5.433, 9.708], [0.292, 1.214, 4.526], [4.964, 6.556, 3.412], [3.929, 4.778, 1.553], [6.029, 5.198, 8.263], [4.758, 7.438, 8.82], [2.61, 7.197, 7.642], [4.946, 0.803, 0.302], [4.157, 0.648, 8.682], [0.234, 7.394, 3.085], [8.92, 10.411, 8.856], [8.207, 9.109, 6.95], [1.098, 1.145, 7.214], [9.047, 1.536, 6.38], [9.445, 6.636, 1.189], [7.484, 1.56, 10.082], [8.665, 8.872, 2.56], [8.127, 10.508, 4.671], [8.636, 5.982, 6.976], [6.554, 9.576, 8.778], [2.874, 3.062, 0.45], [4.211, 2.457, 2.215], [6.666, 5.347, 5.231], [5.609, 1.471, 4.283], [1.187, 8.312, 0.407], [8.019, 4.296, 1.819], [4.809, 9.247, 4.1], [4.762, 8.476, 1.701], [0.9, 8.57, 5.694], [9.471, 2.681, 8.589], [6.742, 1.93, 1.882], [3.555, 10.536, 2.488], [7.585, 3.37, 7.075], [6.199, 6.238, 0.35], [1.437, 1.563, 2.422], [1.485, 5.517, 1.302], [9.968, 3.836, 6.451], [5.342, 3.32, 0.19], [5.799, 3.99, 3.333], [2.481, 4.648, 7.089], [8.444, 7.959, 9.107]], "P": [[8.023, 9.288, 8.472], [4.094, 7.652, 7.482], [3.938, 9.12, 2.837], [9.005, 2.844, 7.107], [2.109, 4.588, 5.605]], "Si": [[6.175, 1.896, 0.279], [7.341, 9.545, 5.611], [5.659, 2.399, 3.049], [2.325, 4.65, 0.268], [9.563, 10.097, 2.176]]}}, "run_times": ["melt and quench on the learned potential PET-MAD-S 1.6 (with VASP's single points, to correct its pressure), 6 runs (97 to 103 atoms): 5,114 to 8,011 s each on 4 vCPUs (AMD EPYC).", "r²SCAN+rVV10 relaxation in VASP, 6 runs (97 to 103 atoms): 215 to 343 s each on 16 vCPUs (AMD EPYC, Intel Xeon).", "r²SCAN response to a field in VASP, 4 runs (97 to 103 atoms): 477 to 992 s each on 16 vCPUs (AMD EPYC, Intel Xeon).", "r²SCAN+rVV10 force constants in VASP, 4 runs (97 to 103 atoms): 391 to 649 s each on 16 vCPUs (AMD EPYC, Intel Xeon).", "r²SCAN+rVV10 elastic constants in VASP, 6 runs (97 to 103 atoms): 513 to 991 s each on 16 vCPUs (AMD EPYC, Intel Xeon).", "HSE06 levels in VASP, 4 runs (97 to 103 atoms): 84 to 226 s each on 16 vCPUs (AMD EPYC, Intel Xeon).", "r²SCAN optical spectrum in VASP, 4 runs (97 to 103 atoms): 383 to 604 s each on 16 vCPUs (AMD EPYC, Intel Xeon)."]}